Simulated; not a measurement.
{"formula": "C12HNF10", "space_group": "C2", "property": "relaxed structure and formation energy", "method": {"name": "r²SCAN+rVV10", "program": "dft", "known_error": "On molecular and organic crystals with hydrogen in our tests, none with a Hubbard U, it put 14 formation energies 0.1 eV per atom below their measured enthalpies, and made volumes 5% too small, on average. Its competing phases and elements may have used any of our builds. Put on one zero, their energies agreed within 0.13 meV per atom in nine of ten, but about one magnetic run in fifty ended in another state."}, "notes": ["A learned potential took the relaxation's first steps, and DFT finished it. No distortion of lower symmetry was looked for, except any that an order of spins or orbitals brings, so the crystal may be unstable against one.", "The hull is built from a list of measured and predicted phases of these elements, in the same method. Most of those were relaxed by a learned potential and then loosely by DFT, which in a few left the potential's cell as it was.", "The cohesive energy is relative to free atoms, and not to free molecules.", "An organic compound can lie far above the hull and still keep, since its bonds change only over high barriers.", "A label such as C1 counts that element's sites, in the structure's order.", "The formation energy is relative to graphite, H₂ molecules, N₂ molecules and F₂ molecules.", "Our list of phases has no other structure of this formula, so none was compared.", "In a crystal of molecules, the gap in r²SCAN+rVV10 was typically 35 to 45% narrower than by G₀W₀ in our tests."], "structure": {"cell": {"a": 20.983, "b": 5.926, "c": 4.289, "beta": 103.38}, "sites": [["C", "4c", 0.0566, 0, 0.9597], ["C", "4c", 0.0793, 0.793, 0.0967], ["C", "4c", 0.0957, 0.1087, 0.7832], ["C", "4c", 0.1369, 0.6973, 0.0534], ["C", "4c", 0.1538, 0.0169, 0.7413], ["C", "4c", 0.1743, 0.8082, 0.8739], ["H", "2a", 0, 0.2748, 0], ["N", "2a", 0, 0.1044, 0], ["F", "4c", 0.0458, 0.683, 0.2804], ["F", "4c", 0.076, 0.3087, 0.6497], ["F", "4c", 0.1567, 0.5001, 0.1899], ["F", "4c", 0.1889, 0.1249, 0.5671], ["F", "4c", 0.2289, 0.7152, 0.8261]], "relaxed_in": "r²SCAN+rVV10", "before_relaxation": {"source": "a measured one from the Crystallography Open Database", "space_group": "C2", "cell": {"a": 21.293, "b": 5.966, "c": 4.431, "beta": 101.7}, "sites": [["C", "4c", 0.0564, 0, 0.9595], ["C", "4c", 0.079, 0.7964, 0.0924], ["C", "4c", 0.0951, 0.1071, 0.7841], ["C", "4c", 0.1355, 0.7022, 0.0499], ["C", "4c", 0.1526, 0.0171, 0.7434], ["C", "4c", 0.1728, 0.812, 0.8731], ["H", "2a", 0, 0.2553, 0], ["N", "2a", 0, 0.1044, 0], ["F", "4c", 0.0448, 0.686, 0.274], ["F", "4c", 0.0758, 0.3044, 0.6532], ["F", "4c", 0.1552, 0.5062, 0.1823], ["F", "4c", 0.1878, 0.1239, 0.5706], ["F", "4c", 0.2276, 0.7202, 0.8283]]}}, "values": {"formation_energy_eV_per_atom": -0.768, "energy_above_hull_meV_per_atom": 331, "cohesive_energy_eV_per_atom": 5.29, "band_gap_eV": 2.87, "gap_is_direct": false, "least_direct_gap_eV": 2.94, "density_g_per_cm3": 2.23, "volume_Å3_per_atom": 10.81, "magnetic_order": "none", "dimensions_of_bonding": 0, "is_polar": true, "nearest_neighbours_Å": {"H–N": 1.01, "C–F": 1.33, "C–N": 1.38}, "neighbours": {"C1": "1 N at 1.38 Å and 2 C at 1.40 Å", "C2, C3, C4, C5 and C6": "1 F at 1.33 to 1.34 Å and 2 C at 1.38 to 1.40 Å", "H": "1 N at 1.01 Å, facing 2 F at 2.77 Å (N–H···F 151°, beyond van der Waals contact)", "N": "1 H at 1.01 Å and 2 C at 1.38 Å (C–N–C 127°)", "F1, F2, F3, F4 and F5": "1 C at 1.33 to 1.34 Å"}, "lowest_mixture_of_other_formulas": [{"formula": "CF4", "space_group": "C2/c", "share_of_atoms": 0.491, "formation_energy_eV_per_atom": -2.036, "structure_is_from": "the Materials Project"}, {"formula": "C", "share_of_atoms": 0.402}, {"formula": "NH4(HF)3F", "space_group": "R3c", "share_of_atoms": 0.071, "formation_energy_eV_per_atom": -1.365, "structure_is_from": "the Materials Project"}, {"formula": "N2", "space_group": "P4_2/mnm", "share_of_atoms": 0.036, "formation_energy_eV_per_atom": -0.047, "structure_is_from": "the Materials Project"}], "energy_above_that_mixture_meV_per_atom": 331}, "measured": ["Measured at 130 K: a = 21.293 Å, b = 5.966 Å, c = 4.431 Å and β = 101.70° (Grzegorczyk and Gdaniec, Acta Crystallographica C, 2006; COD 2015420). The relaxed volume is 5.9% smaller. In the measured cell, the relaxed fractional coordinates put every atom but H within 0.05 Å of its measured place, and every H within 0.13 Å. A measured place of H is often rough, above all where it was found with X-rays, which hardly see H and put it too near the atom that it is bonded to.", "Measured: volume 11.48 Å³/atom (130 K, diffraction)."], "notes_on_the_results": {"notes": ["Its volume ends 6% smaller than in the measured structure from which it began. The calculation leaves out thermal and zero-point expansion.", "The strongest bonds, judged by their lengths, form separate C₁₂HNF₁₀ groups, and the shortest contact between those is F–F at 2.71 Å.", "No moments survive from a start with parallel spins.", "The band gap is indirect, from the zone-boundary point k = (1, 0, −0.5) to Γ. The least direct gap lies at Γ. Here k is in the reciprocal axes of the conventional cell."]}, "run_times": {"relaxation_and_ground_state": ["The learned potential PET-MAD, first guess at the structure, which DFT may not use (24 atoms): 16 s on 4 vCPUs (AMD EPYC).", "r²SCAN+rVV10 single point (24 atoms, 36 k-points, spin-polarised): 6 s on 16 vCPUs (AMD EPYC).", "r²SCAN+rVV10 relaxation, 3 runs (24 atoms): from 7 s (40 k-points, 2 steps) to 15 s (36 k-points, 9 steps) on 16 vCPUs (AMD EPYC), summing to 35 s.", "r²SCAN+rVV10 single point with band energies, 2 runs (24 atoms, 40 k-points): 8 s (bands at 77 k-points) and 10 s (bands at 19 k-points) on 16 vCPUs (AMD EPYC).", "Together these used 17 vCPU-minutes."]}}